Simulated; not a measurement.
{"formula": "TlCdVCl6", "space_group": "C2/c", "property": "effective masses", "method": {"name": "r²SCAN+U+rVV10 without spin–orbit coupling or phonons, as the bare bands' conductivity masses, averaged over each edge's carriers at 300 K", "program": "The DFT code and BoltzTraP2 26.3.1"}, "notes": ["A carrier's mass is the harmonic mean over directions.", "The distance to the next band is the least at one k-point, among the states within 0.1 eV of the edge.", "The moments are held in their order, which a real crystal may have lost at 300 K. Another order, even of nearly the same energy, can halve or double a heavy mass.", "Values are capped at 50 mₑ. A heavier mass is only rough, and the interpolation's noise can make it far too light.", "These masses can depend strongly on the U, and with the same U two codes differed by a quarter in one of our tests. Real carriers in such a crystal may hop as small polarons, which are left out.", "The remaining notes are on the crystal's structure and ground state.", "In our tests on five chlorides and bromides, the gap in r²SCAN with a U was up to 1.5 eV too narrow.", "r²SCAN+U+rVV10 can choose the wrong magnetic order, or give one to a crystal that really has none.", "With a U, an order of the d orbitals can distort a crystal far more than it really does."], "caution": "Some of these results are doubtful; see the notes after them.", "values": {"electron_mass_mₑ": 9.6, "electron_masses_by_direction_mₑ": {"at 23° from the normal to the bc plane": 4.6, "at 3° from [10−1]": 11, "along b": "over 50"}, "electron_density_of_states_mass_mₑ": 6.2, "effective_density_of_conduction_states_at_300_K_per_cm3": 3.9e+20, "distance_to_the_next_conduction_band_of_its_spin_eV": 0.0, "hole_mass_mₑ": 5.7, "hole_masses_by_direction_mₑ": {"at 3° from [10−1]": 2.7, "along b": 10, "at 23° from the normal to the bc plane": 21}, "hole_density_of_states_mass_mₑ": 5.8, "effective_density_of_valence_states_at_300_K_per_cm3": 3.5e+20, "distance_to_the_next_valence_band_of_its_spin_eV": 0.0}, "structure": {"cell": {"a": 6.58, "b": 11.393, "c": 13.36, "beta": 90.69}, "sites": [["Tl", "4a", 0, 0, 0], ["Cd", "4e", 0, 0.3335, 0.25], ["V", "4e", 0, 0.6681, 0.25], ["Cl", "8f", 0.1192, 0.4873, 0.8578], ["Cl", "8f", 0.1684, 0.1945, 0.8566], ["Cl", "8f", 0.2048, 0.1794, 0.3548]], "relaxed_in": "r²SCAN+U+rVV10 (U = 1 eV on V)", "starting_structure": "a calculated one from the Alexandria database"}, "ground_state": {"method": "r²SCAN+U+rVV10", "program": "dft", "energy_above_hull_meV_per_atom": 36, "magnetic_order": "antiferromagnetic"}, "notes_on_the_results": {"notes": ["Electrons: 4.58 mₑ at 23° from the normal to the bc plane, 11.4 at 3° from [10−1] and 200 along b, with a harmonic mean of 9.65. Their density-of-states mass, with all bands and valleys, is 6.18 mₑ. At the edge's own wavevector, the next band of its spin lies 0.08 eV higher. Among the states within 0.1 eV of the edge, that vertical distance falls to zero.", "HSE06 puts a band edge in another valley, so the masses may differ from these.", "The gap of these bands, 1.45 eV, is well under HSE06's, 2.67, but HSE06 can overstate the gaps of such compounds, so either may be the nearer.", "The magnetic cell is twice as large as the crystal's primitive cell. That folds the bands, so the next band can be the same one, brought from another wavevector.", "The remaining notes are on the crystal's structure and ground state.", "The crystal's relaxation began in space group P-31c with 18 atoms in the primitive cell, and didn't keep that symmetry."], "on_the_method": {"known_error": "We have no test on magnets or on bands as narrow as its electrons' and holes', whose masses depend strongly on the functional and the U, and whose real carriers often hop as small polarons."}}, "run_times": {"this_property": ["r²SCAN+U+rVV10 single point with band energies, 9 runs (36 atoms, 48 k-points, spin-polarised): from 47 s (bands at 1 k-point) to 8.8 min (bands at 160 k-points) on 16 vCPUs, summing to 50 min.", "BoltzTraP2, band interpolation and Boltzmann transport (36 atoms, 16 bands, 366 irreducible k-points): 8 s on 4 vCPUs (AMD EPYC).", "Together these used 13 vCPU-hours."]}}